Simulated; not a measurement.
{"formula": "Au4Al2Sn", "space_group": "R-3m", "property": "Bader charges", "method": {"name": "r²SCAN, with Bader's analysis of the density", "program": "our DFT code", "known_error": "In our tests on over 100 crystals, our DFT code's and VASP's mean charges of an element differed by 0.01 e in the median, and by about 0.3 e at most, in perchlorates, where our DFT code's match a calculation with all the electrons."}, "notes": ["Sites are numbered by element in the order of the structure's list, and are given only where an element's atoms differ by 0.05 e or more.", "A Bader charge is not an oxidation state: in a salt it's usually smaller, and in an alloy it also counts how the atoms share the space.", "Our own script averages the atoms' charges, and gives any maximum of the density on a bond between two like atoms of a non-metal or metalloid to those atoms.", "Electrons between the atoms, as in an electride, count as an atom's unless the density has a maximum there.", "The values leave out spin–orbit coupling."], "structure": {"cell": {"a": 4.356, "c": 49.121}, "sites": [["Au", "3a", 0, 0, 0], ["Au", "3b", 0, 0, 0.5], ["Au", "6c", 0, 0, 0.1289], ["Au", "6c", 0, 0, 0.2359], ["Au", "6c", 0, 0, 0.2957], ["Al", "6c", 0, 0, 0.1842], ["Al", "6c", 0, 0, 0.3505], ["Sn", "6c", 0, 0, 0.4081]], "relaxed_in": "r²SCAN", "starting_structure": "a calculated one from the Alexandria database"}, "values": {"mean_charges_e": {"Au": -1.11, "Al": 1.92, "Sn": 0.59}, "charges_of_unlike_sites_e": {"Au1": -1.64, "Au2": -1.63, "Au3": -0.86, "Au4": -0.84, "Au5": -1.1, "Al1": 2.01, "Al2": 1.83}, "mean_basin_volumes_Å3": {"Au": 24.7, "Al": 6.5, "Sn": 22.8}}, "ground_state": {"method": "r²SCAN", "program": "our DFT code", "energy_above_hull_meV_per_atom": 63, "magnetic_order": "none"}, "run_times": {"this_property": ["Our DFT code, r²SCAN single point with Bader charges (14 atoms, 361 k-points): 70 s on 4 vCPUs (Intel Xeon)."]}}